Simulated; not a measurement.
{"formula": "SrSiO3", "space_group": "Pm-3m", "property": "point defect", "of": {"defect": "Si vacancy"}, "method": {"name": "HSE06 supercell at one k-point, with the atoms held where r²SCAN left them after a search in PBEsol, and corrected for its size", "program": "VASP 6.6.1, with our DFT code for the band gap and the permittivities, and pydefect 0.10.1 for the correction", "known_error": "This sort of defect wasn't checked systematically, but donors' levels deeper than 0.1 eV were 0.3 eV from measured ones on average, and anion vacancies' 0.5 eV; it binds localised holes less deeply than our study in r²SCAN, by up to 2 eV in the widest gaps."}, "notes": ["At a charge of −2 or above, the vacancy's holes can bond the anions around it in many ways. So further starting structures brought those anions together, or moved one towards the empty site. The most promising new structures, if any, were also relaxed in r²SCAN, and count where it finds them clearly lower. A still lower one isn't ruled out.", "Each charge's spin was chosen at a k-point that splits degenerate levels, and in PBEsol unless another came close there, so a higher one may be the true one. Only the nearest neighbours are listed, so longer bonds may be left out.", "The remaining notes are on the crystal's structure and ground state.", "The gap in r²SCAN is typically 20 to 30% too narrow, by our tests."], "caution": "Some of these results are doubtful; see the notes after them.", "values": {"host_band_gap_eV": 4.71, "stable_charges": null, "transition_levels": [{"charges": "+3/+1", "above_valence_band_eV": null, "below_conduction_band_eV": null}, {"charges": "+1/0", "above_valence_band_eV": 0.6, "below_conduction_band_eV": 4.11}, {"charges": "0/-3", "above_valence_band_eV": 1.14, "below_conduction_band_eV": 3.58}, {"charges": "-3/-4", "above_valence_band_eV": 1.36, "below_conduction_band_eV": 3.35}]}, "structure": {"cell": {"a": 3.658}, "sites": [["Sr", "1a", 0, 0, 0], ["Si", "1b", 0.5, 0.5, 0.5], ["O", "3c", 0, 0.5, 0.5]], "relaxed_in": "r²SCAN", "starting_structure": "a calculated one from the Materials Project"}, "ground_state": {"method": "r²SCAN", "program": "our DFT code", "energy_above_hull_meV_per_atom": 278, "magnetic_order": "none"}, "notes_on_the_results": {"notes": ["Charges from +4 to −4 were calculated, in a supercell of 80 atoms whose images lie 10.3 Å apart. There, at one mean-value k-point, away from Γ, VASP relaxed 43 defect structures with PBEsol, and then, with r²SCAN, the best at each charge that the defect held. A relaxation stops, often at its first step in the second functional, once it is predicted to gain under 4 meV more in the first or 8 meV in the second, and that gain is counted. One that runs out of steps may have up to 50 meV left. The size correction (after Kumagai and Oba) uses a static permittivity of 21.", "VASP then ran HSE06 on nine of the defect's structures and on the perfect cell, with the atoms held. Those are the states that were stable in r²SCAN or might become so, and the hybrid hasn't tested any other charge. The valence-band top is the perfect cell's highest level, moved by r²SCAN's step from its k-point to the true top, and the gap of 4.7 eV is HSE06's by our DFT code.", "At a charge of +2 it was run only without spin, between two states that have spin. So a lower state there may have been missed, and the level that skips it isn't settled.", "As the Fermi level rises through the gap, the defect's charge seems to go from +3 to +1, then 0, then −3, then −4. (+3/+1) isn't settled, and came out 0.35 eV above the valence-band top and 4.36 eV below the conduction-band bottom. It takes more than one electron at once (negative U), and there the charge +2 lies 0.44 eV higher. (+1/0) lies 0.60 eV above the valence-band top and 4.11 eV below the conduction-band bottom. (0/−3) lies 1.14 eV above the valence-band top and 3.58 eV below the conduction-band bottom. It takes more than one electron at once (negative U), and there the charge −1 lies 0.39 eV higher and −2 lies 0.16 eV higher. (−3/−4) lies 1.36 eV above the valence-band top and 3.35 eV below the conduction-band bottom.", "Counting from the valence-band top, the study from r²SCAN's energies, in the same gap, has (+2/+1) at 0.28 eV; (+1/−1) at 0.76 eV; (−1/−2) at 1.33 eV; (−2/−3) unsettled at 1.51 eV; (−3/−4) at 1.99 eV. That study's energy at a charge of −3 isn't plain r²SCAN's, whose self-interaction tends to spread a carrier. The trapped hole's energy is taken from its orbital, as calculated in the same structure without that carrier.", "At a charge of −4, its 6 nearest O (at first 1.83 Å away) move about 0.25 Å outwards. At a charge of −3, with one unpaired electron and 55% of the atoms' spin on one O, its 6 nearest O (at first 1.83 Å away) move about 0.2 Å outwards. At a charge of 0, with two unpaired electrons and 72% of the atoms' spin on two O, its 6 nearest O (at first 1.83 Å away) move by up to 0.3 Å outwards and 0.6 Å inwards, and two O have formed a bond of 1.27 Å. At a charge of +1, with one unpaired electron and 63% of the atoms' spin on three O, its 6 nearest O (at first 1.83 Å away) move by up to 0.3 Å outwards and 0.7 Å inwards, and two O have formed a bond of 1.27 Å. At a charge of +3, with one unpaired electron and 91% of the atoms' spin on four O, one O atom nearby moves 1.7 Å, into the empty site, and then has 2 O at 1.43 Å, while one other O atom moves 1.3 Å, and 4 atoms have between them formed 3 O–O bonds of 1.43 Å.", "At a charge of +1, HSE06 leaves a force of 2.2 eV/Å, net of any in the perfect cell, on an atom, so that state might gain up to some tenths of an eV by relaxing. With self-interaction taken out, the study in r²SCAN traps a hole 1.99 eV from the valence-band top, at a charge of −3. Methods can differ by half an eV or more on such a carrier, even on one structure.", "HSE06 often makes so wide a gap too narrow, by a few tenths of an eV or, in the widest, by over 2 eV, so levels may lie further from one edge or both than is given, and one just inside the true gap may be missed.", "The remaining notes are on the crystal's structure and ground state.", "The crystal lies 278 meV per atom above another structure of this formula, a measured one (COD 2006166) in space group C2/c."]}, "run_times": {"this_property": ["Our DFT code, r²SCAN single point (5 atoms, 256 k-points): 5 s on 4 vCPUs (Intel Xeon Platinum 8259CL).", "Our DFT code, HSE06 single point with band energies (5 atoms, 5×5×5 k-mesh, bands at 1 k-point): 6 s on 16 vCPUs (AMD EPYC).", "Our DFT code, r²SCAN single point with band energies (5 atoms, 500 k-points, bands at 4 k-points): 5 s on 4 vCPUs (AMD EPYC).", "Our DFT code, r²SCAN DFPT Γ-point phonons, permittivity and Born charges with their ground state (5 atoms, 256 k-points, further k-points of its own for the field's response): 11 s on 4 vCPUs (AMD EPYC).", "pydefect, finite-size charge corrections, 58 runs: 1 to 4 s each on 4 vCPUs, summing to 2.4 min.", "Its runs, timed or not, include those on the perfect crystal, and the semilocal search for the defect's structures."]}}